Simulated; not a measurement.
{"formula": "AcTeI", "space_group": "Pmmn", "property": "relaxed structure and formation energy", "method": {"name": "r²SCAN+rVV10", "program": "our DFT code", "known_error": "On layered crystals in our tests, it missed measured formation enthalpies by 0.08 eV per atom and volumes by 1.9% on average."}, "notes": ["The values with spin–orbit coupling rest on a further run, with no atom moved. All the others leave it out. In our tests on six compounds, our DFT code and VASP differed by 0.01 eV per atom on average in the coupling's effect on the formation energy.", "The hull is built from a list of measured and predicted phases of these elements, in the same method. Most of those were relaxed by a learned potential and then loosely by DFT, which in a few left the potential's cell as it was.", "The formation energy is relative to fcc Ac, trigonal Te and solid I₂.", "Our list of phases has no other structure of this formula, so none was compared.", "Actinium has no stable isotope, so this crystal is radioactive.", "The gap in r²SCAN+rVV10 is typically 20 to 30% too narrow, by our tests.", "With spin–orbit coupling a gap in r²SCAN+rVV10 is usually too narrow, so it needn't be nearer the real one than the gap without."], "structure": {"origin_choice": 2, "cell": {"a": 4.877, "b": 6.477, "c": 8.756}, "sites": [["Ac", "2a", 0.25, 0.25, 0.164], ["Te", "2b", 0.25, 0.75, 0.0956], ["I", "2b", 0.25, 0.75, 0.5829]], "relaxed_in": "r²SCAN+rVV10", "before_relaxation": {"source": "a calculated one from the Alexandria database", "space_group": "P2_1/m", "cell": {"a": 4.878, "b": 6.526, "c": 9.698, "beta": 90.44}, "sites": [["Ac", "2e", 0.247, 0.25, 0.3535], ["Te", "2e", 0.7507, 0.25, 0.5892], ["I", "2e", 0.7437, 0.25, 0.1237]]}}, "values": {"formation_energy_eV_per_atom": -1.791, "energy_above_hull_meV_per_atom": 96, "cohesive_energy_eV_per_atom": 4.39, "band_gap_eV": 2.46, "gap_is_direct": true, "least_direct_gap_eV": 2.46, "density_g_per_cm3": 5.78, "volume_Å3_per_atom": 46.09, "magnetic_order": "none", "formation_energy_with_spin_orbit_eV_per_atom": -1.778, "band_gap_with_spin_orbit_eV": 2.28, "least_direct_gap_with_spin_orbit_eV": 2.28, "dimensions_of_bonding": 2, "is_polar": false, "nearest_neighbours_Å": {"Ac–I": 3.29, "Ac–Te": 3.29}, "neighbours": {"Ac": "4 Te (2 at 3.29 and 2 at 3.33 Å) and 2 I at 3.29 Å [AcTe₄I₂ octahedron, angles 83 to 97°]", "Te": "4 Ac (2 at 3.29 and 2 at 3.33 Å)", "I": "2 Ac at 3.29 Å (95° apart)"}, "lowest_mixture_of_other_formulas": [{"formula": "Ac2Te3", "space_group": "Pnma", "share_of_atoms": 0.556, "formation_energy_eV_per_atom": -1.921, "structure_is_by_analogy": true}, {"formula": "AcI3", "space_group": "P6_3/m", "share_of_atoms": 0.444, "formation_energy_eV_per_atom": -1.845, "structure_is_by_analogy": true}], "energy_above_that_mixture_meV_per_atom": 96}, "notes_on_the_results": {"notes": ["DFT reaches this structure both by itself and after a learned potential has taken the relaxation's first steps. No distortion of lower symmetry was looked for, except any that an order of spins or orbitals brings, so the crystal may be unstable against one.", "The crystal's relaxation began in space group P2_1/m with 6 atoms in the primitive cell, and ended within 0.03 Å of the higher symmetry of space group Pmmn.", "Through its 4 Te and 2 I, Ac shares edges with 6 Ac, and corners with 2 Ac (Ac–Te–Ac 159°).", "The strongest bonds, judged by their lengths, form layers, and the shortest contact between those is Te–I at 4.27 Å.", "No moments survive from a start with parallel spins.", "The band gap is direct, at Γ. The valence bands are as high at the zone-boundary point k = (0, 0, 0.5), to within 0.01 eV. Here k is in the reciprocal axes of the conventional cell."]}, "run_times": {"relaxation_and_ground_state": ["The learned potential PET-MAD, first guess at the structure, which DFT may not use (6 atoms): 12 s on 4 vCPUs (AMD EPYC).", "Our DFT code, r²SCAN+rVV10 single point, 3 runs (6 atoms): from 31 s (24 k-points) to 72 s (36 k-points, spin-polarised) on 4 vCPUs (Intel Xeon), summing to 2.8 min.", "Our DFT code, r²SCAN+rVV10 relaxation, 3 runs (6 atoms): from 63 s (24 k-points, 5 steps) to 2.9 min (36 k-points, 12 steps) on 4 vCPUs (Intel Xeon), summing to 5.7 min.", "Our DFT code, r²SCAN+rVV10 relaxation (6 atoms, 144 k-points, 2 steps): 24 s on 16 vCPUs (Intel Xeon).", "Our DFT code, r²SCAN+rVV10 single point with band energies (6 atoms, 36 k-points, bands at 97 k-points): 29 s on 16 vCPUs (Intel Xeon).", "Our DFT code, r²SCAN+rVV10 single point with band energies (6 atoms, 36 k-points, bands at 10 k-points): 27 s on 4 vCPUs (Intel Xeon).", "Our DFT code, r²SCAN+rVV10+SOC single point with band energies, 2 runs (6 atoms, 24 k-points): 47 s (bands at 14 k-points) and 3.0 min (with a search for the band edges over many further k-points) on 16 vCPUs.", "Together these used 1.8 vCPU-hours."]}}